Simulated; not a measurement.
{"formula": "Ba4GdMn3O12", "space_group": "R-3m", "property": "electric field gradients and quadrupole couplings", "method": {"name": "r²SCAN+U (U = 1.7 eV on Mn)", "program": "dft", "known_error": "In our tests on 74 crystals, none a known magnet or with a U, 83 quadrupole couplings lay typically 10% from the measured ones, but small ones can be far off, and in four salts with nearly degenerate d orbitals Fe's Mössbauer splittings were mostly 1.6 to 3 times too large."}, "notes": ["The gradients are for atoms at rest. Vzz is the tensor's principal value of largest size. A coupling is the size of eQVzz/h, for the isotope's tabulated quadrupole moment Q (Stone, IAEA, INDC(NDS)-0833, 2021). A site's number counts its element's sites in the structure's order.", "Spin–orbit coupling is left out, which can move the gradients at and beside Gd. In our tests it moved some heavy elements' by next to nothing, and Bi's in Bi₂Se₃ by over half.", "The gradient at Gd is less sure than the known error says: in our tests on three metals, Gd's was 0.4 to 1.6 times the measured one.", "The gradients are those of the magnetic state, whose order, uneven filling of the orbitals or slight distortion can give a site a gradient or an asymmetry that the structure's symmetry forbids. Where it makes a site's atoms differ, the largest is given. An NQR line leaves out the hyperfine field of that order, which would split it.", "The remaining notes are on the crystal's structure and ground state.", "r²SCAN+U can choose the wrong magnetic order, or give one to a crystal that really has none."], "caution": "Some of these results are doubtful; see the notes after them.", "structure": {"cell": {"a": 5.822, "c": 28.651}, "sites": [["Ba", "6c", 0, 0, 0.1304], ["Ba", "6c", 0, 0, 0.2821], ["Gd", "3a", 0, 0, 0], ["Mn", "3b", 0, 0, 0.5], ["Mn", "6c", 0, 0, 0.4118], ["O", "18h", 0.1461, 0.8539, 0.4582], ["O", "18h", 0.1551, 0.8449, 0.6211]], "relaxed_in": "r²SCAN+U (U = 1.7 eV on Mn)", "starting_structure": "a guess, made by putting other elements into another crystal's structure, and relaxing or resizing it with learned potentials"}, "values": {"sites": {"Ba1": {"Vzz_1e21_V_per_m2": 5.88, "asymmetry": 0.0, "isotope": "137Ba", "quadrupole_coupling_size_MHz": 33.6, "highest_NQR_line_MHz": 16.8}, "Ba2": {"Vzz_1e21_V_per_m2": 5.08, "asymmetry": 0.0, "isotope": "137Ba", "quadrupole_coupling_size_MHz": 29.0, "highest_NQR_line_MHz": 14.5}, "Gd": {"Vzz_1e21_V_per_m2": -0.41, "asymmetry": 0.0, "isotope": "155Gd", "quadrupole_coupling_size_MHz": 12.6, "highest_NQR_line_MHz": 6.29}, "Mn1": {"Vzz_1e21_V_per_m2": -1.44, "asymmetry": 0.0, "Vzz_axis": "along c", "isotope": "55Mn", "quadrupole_coupling_size_MHz": 11.5, "highest_NQR_line_MHz": 3.45}, "Mn2": {"Vzz_1e21_V_per_m2": 0.94, "asymmetry": 0.0, "Vzz_axis": "along c", "isotope": "55Mn", "quadrupole_coupling_size_MHz": 7.53, "highest_NQR_line_MHz": 2.26}, "O1": {"Vzz_1e21_V_per_m2": -6.36, "asymmetry": 0.1, "isotope": "17O", "quadrupole_coupling_size_MHz": 3.94, "highest_NQR_line_MHz": 1.18}, "O2": {"Vzz_1e21_V_per_m2": 5.78, "asymmetry": 0.17, "isotope": "17O", "quadrupole_coupling_size_MHz": 3.58, "highest_NQR_line_MHz": 1.07}}}, "ground_state": {"method": "r²SCAN+U", "program": "dft", "energy_above_hull_meV_per_atom": 15, "magnetic_order": "ferrimagnetic", "kind_of_order_is_decided_in_this_method": false}, "notes_on_the_results": {"notes": ["By Löwdin's projections, Mn1's d orbitals hold 5.04 electrons, and dxy + dx²−y² − (dxz + dyz)/2 − dz² is +0.01, with z along the axis of Vzz; Mn2's d orbitals hold 5.01 electrons, and dxy + dx²−y² − (dxz + dyz)/2 − dz² is +0.01, with z along the axis of Vzz. These counts move charge from anions to cations, so they compare only between sites with like neighbours, and to about 0.03 electron. A positive imbalance makes Vzz more positive, but uneven p orbitals, which aren't counted, often outweigh it.", "At Ba1, Ba2, Gd, O1 and O2, a coarser mesh of k-points may change the gradient by up to a quarter, or by 0.04 × 10²¹ V/m² where it is small.", "The remaining notes are on the crystal's structure and ground state.", "The magnetic order is undecided, since the lowest states are too close to rank with confidence.", "The electrons with a U may settle in several states, and this is the lowest that a search found in this cell.", "The ground state's Fermi level lies about 0.3 eV below a gap of about 2.5 eV, with 1 hole between them for every 20 atoms. A functional without exact exchange, or a high symmetry, can spread out a carrier that the real crystal traps.", "The crystal comes out as a metal with its U, which suits insulators: a U favours moments, and an order of charges or orbitals that would open a gap can be missed."]}, "run_times": {"this_property": ["r²SCAN+U single point with electric field gradients, 2 runs (20 atoms, spin-polarised): 85 s (392 k-points) and 2.6 min (864 k-points) on 16 vCPUs (Intel Xeon).", "r²SCAN+U single point (20 atoms, 392 k-points, spin-polarised): 70 s on 16 vCPUs (Intel Xeon).", "Together these used 83 vCPU-minutes."]}}